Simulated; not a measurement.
{"formula": "La2MgNi16", "space_group": "R3m", "property": "Bader charges", "method": {"name": "r²SCAN, with Bader's analysis of the density", "program": "our DFT code", "known_error": "In our tests on over 100 crystals, our DFT code's and VASP's mean charges of an element differed by 0.01 e in the median, and by about 0.3 e at most, in perchlorates, where our DFT code's match a calculation with all the electrons."}, "notes": ["Sites are numbered by element in the order of the structure's list, and are given only where an element's atoms differ by 0.05 e or more.", "A Bader charge is not an oxidation state: in a salt it's usually smaller, and in an alloy it also counts how the atoms share the space.", "Our own script averages the atoms' charges, and gives any maximum of the density on a bond between two like atoms of a non-metal or metalloid to those atoms.", "Electrons between the atoms, as in an electride, count as an atom's unless the density has a maximum there.", "The remaining notes are on the crystal's structure and ground state.", "r²SCAN can give a metal moments that are too large, or that the real one lacks, and can choose the wrong order."], "values": {"mean_charges_e": {"La": 1.46, "Mg": 1.59, "Ni": -0.28}, "charges_of_unlike_sites_e": {"Ni1": -0.2, "Ni2": -0.26, "Ni3": -0.37, "Ni4": -0.32, "Ni5": -0.24}, "mean_basin_volumes_Å3": {"La": 19.1, "Mg": 5.0, "Ni": 12.7}}, "structure": {"cell": {"a": 8.389, "c": 12.143}, "sites": [["La", "3a", 0, 0, 0], ["La", "3a", 0, 0, 0.3103], ["Mg", "3a", 0, 0, 0.5682], ["Ni", "3a", 0, 0, 0.7633], ["Ni", "9b", 0.164, 0.836, 0.8348], ["Ni", "9b", 0.1681, 0.8319, 0.1493], ["Ni", "9b", 0.1689, 0.8311, 0.4915], ["Ni", "18c", 0.0405, 0.3741, 0.326]], "relaxed_in": "r²SCAN", "starting_structure": "a calculated one from the Alexandria database"}, "ground_state": {"method": "r²SCAN", "program": "our DFT code", "energy_above_hull_meV_per_atom": 30, "magnetic_order": "ferromagnetic"}, "run_times": {"this_property": ["Our DFT code, r²SCAN single point with Bader charges (19 atoms, 400 k-points, spin-polarised): 3.5 min on 16 vCPUs (Intel Xeon)."]}}